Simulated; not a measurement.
{"formula": "ErPtAs", "space_group": "P6_3/mmc", "property": "optical response and colour of a metal", "method": {"name": "r²SCAN", "program": "our DFT code", "known_error": "In our tests on 21 metals, its reflectance near 633 nm missed the measured one by 4 percentage points in the median, but by 19 to 28 in copper, TiN and AuAl₂, and in an earlier test by 38 in VN."}, "notes": ["The spectrum is that of independent particles, without local fields or spin–orbit coupling. The free electrons' damping isn't calculated, but taken as 0.1 eV. The transitions between bands are smeared by 0.1 eV, and their lifetimes, which would smooth peaks and dips, are left out.", "A reflectance is a flat surface's at normal incidence, and the colour is that of its mirror reflection in daylight. They and ε are means over polarisations. The film is free-standing and has that mean ε, and the sunlight is AM1.5G. The sphere is far smaller than the wavelength, and a value for a range is a mean over photon energy.", "The 4f electrons of Er are held in the core, so every transition from or to them is missing.", "The lowest plasmon is taken as the first energy at which ε₁ rises through zero with an ε₂ under 2, or under 5 if that zero is sharp. The strongest peak of energy loss can lie far higher. Over 8 eV ε₁ often grazes zero, so the plasmon can be many eV wide, and another zero could have counted. Its energy hasn't been tested against measurement.", "The remaining notes are on the crystal's structure and ground state.", "Er is calculated as trivalent, with its 4f electrons held in the core, so their moment and levels are left out. Its PAW file is pslibrary's, regenerated with an added f projector that was set by agreement with VASP.", "The ground state's values with spin–orbit coupling are our DFT code's without it, plus the changes that VASP finds in r²SCAN, since our DFT code can't add it with our PAW files that hold 4f electrons in the core."], "caution": "The crystal's structure or ground state is in some doubt; see the notes after the results.", "values": {"unscreened_plasma_energy_of_free_electrons_eV": 3.19, "least_unscreened_plasma_energy_over_polarisations_eV": 2.73, "polarisation_of_plasmon_and_onset": "along c", "lowest_plasmon_eV": 14.98, "interband_onset_eV": null, "reflectance_percent": {"450 nm": 41, "550 nm": 42, "633 nm": 46, "650 nm": 48}, "permittivity_at_633_nm": {"ε1": 2.5, "ε2": 14}, "interband_ε2": {"0.5 eV": 9.9, "0.75 eV": 36, "1 eV": 25, "1.25 eV": 18, "1.5 eV": 19, "2 eV": 14, "3 eV": 12, "5 eV": 8.7}, "colour_CIELAB": {"L*": 71, "a*": 3, "b*": 2, "C*": 4}, "sunlight_absorbed_by_an_opaque_piece_percent": 51, "daylight_through_a_10_nm_film_percent": 34, "width_of_hyperbolic_range_eV": 0.02, "absorption_of_a_small_sphere_in_water_um2_per_um3": {"400 to 700 nm": 16, "700 to 1350 nm": 6.0}, "mean_interband_ε2_from_800_to_2500_nm": 23}, "structure": {"cell": {"a": 4.25, "c": 15.052}, "sites": [["Er", "2a", 0, 0, 0], ["Er", "2b", 0, 0, 0.25], ["Pt", "4f", "1/3", "2/3", 0.1369], ["As", "4f", "1/3", "2/3", 0.6154]], "relaxed_in": "r²SCAN", "starting_structure": "a calculated one from the Materials Project"}, "ground_state": {"method": "r²SCAN", "program": "our DFT code", "energy_above_hull_meV_per_atom": 14, "magnetic_order_without_4f_moments": "none"}, "notes_on_the_results": {"notes": ["The free electrons' plasma energy is 3.19 eV (2.7 across c and 4.0 along c). The plasmon is given for light polarised along c, where the crystal conducts best. That polarisation's ε₁ first rises through zero at 0.87 eV, but with an ε₂ of 24 that is too damped to count as a plasmon. The lowest zero that is sharp, or has little loss, is the plasmon at 14.98 eV.", "Up to 8 eV, the mean ε₂ of the transitions between bands has a local peak of 37 at 0.8 eV. For light polarised along c, the ε₂ of the transitions between bands is already over 1 at 0.3 eV, the lowest energy that is looked at, so no onset is given. A clear window, in which it stays under 1 just above the plasmon, is looked for only where the plasmon lies under 5 eV.", "At 633 nm, by axis, ε is 4.5 + 15i across c and −1.6 + 12i along c. Depending on the polarisation, it reflects 45% across c and 48% along c, a contrast of 3 points.", "The absorption of a small sphere of it in water has no strong, clear peak between 0.5 and 5 eV, but rises to 43 μm² per μm³ by 5 eV. The sphere's plasmon needs ε₁ near −3.5 and a small ε₂.", "From 0.99 eV to 2.28 eV, ε₁ is negative for one polarisation and positive for another, and that is the widest of several such stretches. But to count as hyperbolic it has to be larger in size than ε₂ in both, and no such range is 0.05 eV wide. Within that stretch it comes nearest at 2.12 eV, where ε is 6.9 + 14i across c and −2.5 + 9.4i along c.", "The remaining notes are on the crystal's structure and ground state.", "Learned potentials relaxed some other structures of this formula and put them higher, and DFT didn't calculate them, so one may still be lower."]}, "run_times": {"this_property": ["Our DFT code, r²SCAN single point with independent-particle optics (12 atoms, 300 k-points, 108 empty bands): 44 min on 4 vCPUs (AMD EPYC)."]}}